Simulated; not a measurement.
{"formula": "In2GeSe", "space_group": "I-42d", "property": "point defect", "of": {"defect": "Ge on In's site"}, "method": {"name": "r²SCAN+rVV10 supercell at one k-point, searched from several starting structures in PBEsol, corrected for its size, and set against HSE06's band edges", "program": "VASP 6.6.1, with our DFT code for the band edges and the permittivity, and pydefect 0.10.1 for the correction", "known_error": "This sort of defect wasn't checked systematically, but donors' levels deeper than 0.1 eV were 0.4 eV from measured ones on average, and anion vacancies' 0.6 eV; formation energies were 0.5 eV off for Schottky and Frenkel pairs, nearly all in halides, and a like calculation of neutral oxygen vacancies was 0.8 eV off."}, "notes": ["Charges from +1 to −1 were calculated, in a supercell of 48 atoms whose images lie 11.5 Å apart. There, at one mean-value k-point, away from Γ, VASP relaxed eleven defect structures with PBEsol, and then, with r²SCAN+rVV10, the best at each charge that the defect held. A relaxation stops, often at its first step in the second functional, once it is predicted to gain under 4 meV more in the first or 8 meV in the second, and that gain is counted. One that runs out of steps may have up to 50 meV left. The size correction (after Kumagai and Oba) uses a static permittivity of 15.5 to 17.1 by axis, from our DFT code's perturbation theory with r²SCAN. That functional gives this crystal a direct gap of only 0.24 eV, so the permittivity is a rough one, from a coarse k-mesh that avoids the points of high symmetry."], "caution": "Some of these results are doubtful; see the notes after them.", "values": {"host_band_gap_eV": 0.49, "stable_charges": [1, 0], "transition_levels": [{"charges": "+1/0", "above_valence_band_eV": 0.48, "below_conduction_band_eV": 0.0, "kind": "shallow donor"}], "formation_energy_with_fermi_level_at_valence_band_top_eV": {"+1": 0.39, "0": 0.87}, "formation_energy_with_fermi_level_in_mid_gap_eV": 0.63, "growth_for_these_energies": {"favours_the_defect": "most", "chemical_potentials_from_elements_at_0_K_eV": {"Ge": 0.0, "In": 0.0}, "in_equilibrium_with": ["the phases into which the crystal would decompose, in its place", "elemental Ge", "elemental In"]}}, "structure": {"cell": {"a": 6.122, "c": 12.458}, "sites": [["In", "8d", 0.2283, 0.25, 0.125], ["Ge", "4a", 0, 0, 0], ["Se", "4b", 0, 0, 0.5]], "relaxed_in": "r²SCAN+rVV10", "starting_structure": "a calculated one from the Alexandria database"}, "ground_state": {"method": "r²SCAN+rVV10", "program": "our DFT code", "energy_above_hull_meV_per_atom": 15, "magnetic_order": "none"}, "notes_on_the_results": {"notes": ["Aligned by the mean electrostatic potential, HSE06's valence-band top lies 0.12 eV below r²SCAN+rVV10's, and its conduction-band bottom 0.15 eV above r²SCAN+rVV10's, whose gap is 0.21 eV with the supercell's settings. Unless it is said below, a deep level stays put while those edges move, so its depth changes by that edge's shift.", "The level (+1/0) is shallow: no deeper state of its electron was found by a search that began in PBEsol, and a hydrogen-like model with a calculated band mass of 0.053 free-electron masses binds it by under 0.01 eV.", "At a charge of +1, it has 2 Ge at 2.47 Å and 2 Se at 2.55 Å, where In had 2 Ge at 2.59 Å and 2 Se at 2.74 Å.", "These energies put the crystal 15 meV per atom above its competing phases of other formulas, which is within the functional's error, so it is taken as level with them, which narrows the chemical potentials' range or fixes them.", "With the Fermi level at the valence-band top, the formation energy is 2.39 eV at a charge of −1. By these runs that charge is never stable, and in a larger cell the defect may not keep it.", "With so narrow a gap in r²SCAN the bands are far from parabolic, so the band mass is rough, and so is a shallow level's depth. Only the nearest neighbours are listed, so longer bonds may be left out.", "The remaining notes are on the crystal's structure and ground state.", "In r²SCAN+rVV10, a gap as narrow as this crystal's is often half the real one, or less."]}, "run_times": {"this_property": ["Our DFT code, r²SCAN single point, 2 runs (8 atoms): 6 s (36 k-points) and 12 s (200 k-points) on 4 vCPUs (AMD EPYC).", "Our DFT code, r²SCAN single point with band energies, 4 runs (8 atoms): from 7 s (75 k-points, bands at 4 k-points) to 19 s (5×5×5 k-mesh, bands at 70 k-points) on 4 vCPUs, summing to 47 s.", "Our DFT code, HSE06 single point with band energies, 2 runs (8 atoms, 75 k-points): 56 s (bands at 1 k-point) and 68 s (bands at 3 k-points) on 16 vCPUs (AMD EPYC).", "Our DFT code, r²SCAN DFPT permittivity and Born charges with their ground state (8 atoms, 32 k-points): 7.5 min on 4 vCPUs (Intel Xeon 6975P-C).", "Our DFT code, r²SCAN DFPT Γ-point phonons with their ground state (8 atoms, 32 k-points): 12 min on 4 vCPUs (Intel Xeon 6975P-C).", "pydefect, finite-size charge corrections, 10 runs: 2 to 3 s each on 4 vCPUs (AMD EPYC), summing to 24 s.", "Its runs, timed or not, include those on the perfect crystal, and any on an element, but not those behind its hull of competing phases."]}}